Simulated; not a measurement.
{"series": "dissociative adsorption, as the crystal changes (reaction: Ga(CH₃)₃(g) → Ga(CH₃)₂* + CH₃*; face: (001)-2×1; cover of the other sites: none; site: whichever two nearby dimer atoms give the lowest path)", "what_changes": "the crystal", "about": "These values are gathered from the members' own records, and the series may have further members that aren't given here. A pair of members is compared in the methods that have both. The methods disagree on it if two put it in opposite orders, each by more than any stated margin, and it's otherwise too close to tell if one is within that margin. Signs are counted likewise. A percentage is null where the mean size is within the margin. Agreement between methods doesn't show that they're right.", "quantities": [{"quantity": "the reaction energy, in eV", "methods_and_checks": ["Plane-wave PAW DFT on slabs in the DFT code, with no zero-point terms. A learned potential proposed the structures, r²SCAN+rVV10 converged them, and any other method is a single point on those. This sort of step missed our check against measurements. Against 3 measured activation energies of hydrides' and HCl's sticking on Si(001) and Ge(001), with zero-point terms added and the lowest of our mechanisms for each, r²SCAN+rVV10 was off by 0.33 eV on average (98% of their mean size), and too low in each. On the same structures the error was 0.26 eV (77%) in HSE06-D3(BJ), 0.21 eV (62%) in rev-vdW-DF2, 0.19 eV (57%) in RPBE. An apparent activation energy of sticking is only a rough measure of the saddle's energy from the gas. RPBE has no dispersion term, so can put a state that dispersion binds, as it does a large adsorbed molecule, far too high. The methods' agreement is therefore also counted without it."], "members": [{"member": "Ge, at whichever two nearby dimer atoms give the lowest path (bare Ge and bare Ge)", "r²SCAN+rVV10": -2.11, "HSE06-D3(BJ)": -2.22, "rev-vdW-DF2": -1.71, "RPBE": -0.95}, {"member": "Si, at whichever two nearby dimer atoms give the lowest path (bare Si and bare Si)", "r²SCAN+rVV10": -2.86, "HSE06-D3(BJ)": -2.98, "rev-vdW-DF2": -2.64, "RPBE": -1.94}], "agreement": {"margin": 0.03, "all methods but RPBE": {"on_each_member's_sign": {"agree": 2, "disagree": 0}, "on_each_pair's_order": {"agree": 1, "disagree": 0}}, "all methods": {"on_each_member's_sign": {"agree": 2, "disagree": 0}, "on_each_pair's_order": {"agree": 1, "disagree": 0}}, "HSE06-D3(BJ) against r²SCAN+rVV10": {"on_each_member's_sign": {"agree": 2, "disagree": 0}, "on_each_pair's_order": {"agree": 1, "disagree": 0}, "mean_difference": -0.115, "mean_absolute_difference_as_percent_of_the_mean_size": 4.6, "mean_absolute_difference_in_changes_between_members_as_percent_of_their_mean_size": 1.3}, "rev-vdW-DF2 against r²SCAN+rVV10": {"on_each_member's_sign": {"agree": 2, "disagree": 0}, "on_each_pair's_order": {"agree": 1, "disagree": 0}, "mean_difference": 0.31, "mean_absolute_difference_as_percent_of_the_mean_size": 12.5, "mean_absolute_difference_in_changes_between_members_as_percent_of_their_mean_size": 24.0}, "RPBE against r²SCAN+rVV10": {"on_each_member's_sign": {"agree": 2, "disagree": 0}, "on_each_pair's_order": {"agree": 1, "disagree": 0}, "mean_difference": 1.04, "mean_absolute_difference_as_percent_of_the_mean_size": 41.9, "mean_absolute_difference_in_changes_between_members_as_percent_of_their_mean_size": 32.0}}}]}